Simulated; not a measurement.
{"material": "Au(001) on Li₂O(110) (antifluorite structure)", "family": "metal films on oxides and halides", "design": {"metal": "Au(001)", "substrate": "Li2O(110)"}, "interface": "Au(001) on Li₂O(110) (antifluorite structure)", "metal_structure": "fcc", "model": "A clean film on a clean face, at 0 K. It is strained to a common cell with at least six of its atoms to a layer, and never to a smaller one or a multiple of that, even where the two lattices match, so it usually meets the face at many different sites. The work of adhesion is the work to part them, or twice the metal's surface energy if that is less. The contact angle follows from it by the Young–Dupré equation.", "method": "r²SCAN+rVV10 with PAW at 450 eV, in the DFT code. The learned potential PET-MAD searched for the face's reconstruction and the film's placing, and DFT relaxed the lowest that it found, with the ceramic's lower half held and the film's outer layers rigid. There is no dipole correction. Each material's crystal and surface energy, and an insulator's band edges, were calculated once beforehand, and aren't among this design's timed runs.", "check_against_measurements": {"summary": "The work of adhesion was compared with published wetting, mostly read at second hand (Harding 1970, Ogino 1973, Li 1992, Gladkikh 2015, and others). Nearly all is of liquid drops, whose works were divided by 0.78, the median ratio of the liquids' measured tensions to the calculated surface energies. On 46 pairs, changes were 0.73 J/m² off, against 0.84 for predicting none, but changes of substrate alone were no better than predicting none, and Fe, Co and Ni on silica came out about 1 J/m² too low. So the least change is supported only for a change of metal. A single contact angle, fitted to all pairs, does better, at 0.60. Pairs that reacted in the laboratory were left out, though some are allowed here, such as Ti on MgO. The angle was not scored, and the height and the barrier are unchecked. Three pairs that were found later, on Y₂O₃ and BaTiO₃, were missed by 0.4 to 0.6 J/m², and leave those figures nearly as they are. Only 16 of the listed crystals were compared, so the rest are unchecked, as are films of Sb, Bi and compounds.", "properties": {"work of adhesion": {"bar": "missed, with an error in a change of 0.73 J/m² where at most 0.45 was allowed, and 73% of signs right where 80% were needed", "least_change_taken_as_resolved": "0.8 J/m²"}}, "failed": {"a work of adhesion's change between two substrates": "an error in a change of 0.68 J/m², against a bar of 0.45 and 0.60 for predicting no change"}}, "known_limit": "The work to part is the strained film's, while the metal's surface energy is the unstrained one. The contact angle, the cap on the work of adhesion and any interface energy therefore mix the two, and may be biased where the strain changes the film's area by over 5%, as it does in this cell. The size of that bias wasn't calculated.", "work_of_adhesion_J_per_m2": 0.93, "work_to_part_J_per_m2": 0.93, "work_to_part_before_sides_relax_J_per_m2": 1.04, "work_to_part_by_PET_MAD_J_per_m2": 0.6, "contact_angle_degrees": 109, "metal_surface_energy_J_per_m2": 1.39, "ceramic_surface_energy_mean_of_both_faces_J_per_m2": 1.21, "first_layer_above_highest_ceramic_atom_angstrom": 2.27, "first_layer_to_nearest_ceramic_atom": {"Au–Li": {"least_angstrom": 2.59, "mean_angstrom": 2.67}, "Au–O": {"least_angstrom": 2.37, "mean_angstrom": 2.92}}, "area_angstrom2": 88.3, "film_principal_strains": [0.0555, -0.0049], "angle_as_laid_between_film_shortest_in_plane_bond_and_face_shortest_repeat_degrees": 27.9, "k_mesh": [4, 2, 1], "electron_barrier_with_HSE06_edges_eV": 4.18, "ceramic_HSE06_gap_on_its_mesh_eV": 6.67, "barrier_range_over_the_middle_atoms_eV": 0.27, "barrier_definition": "The bulk's HSE06 conduction edge, lined up on the electrostatic potential at the slab's middle atoms, less the slab's r²SCAN+rVV10 Fermi level. The range is the span of those atoms' line-ups. That span is between single sites of a thin, relaxed slab, and isn't the mean's error. In 101 test designs the innermost atoms alone moved the mean by at most about 0.25 eV.", "bulk_HSE06_and_r2SCAN_edges_seconds_on_16_CPUs": 6, "structure_relaxed_by_PET_MAD": {"cell_angstrom": [[6.452, 0.0, 0.0], [0.0, 13.686, 0.0], [0.0, 0.0, 27.541]], "elements": ["Li", "Li", "Li", "Li", "Li", "Li", "Li", "Li", "Li", "Li", "Li", "Li", "O", "O", "O", "O", "O", "O", "Li", "Li", "Li", "Li", "Li", "Li", "O", "O", "O", "O", "O", "O", "Li", "Li", "Li", "Li", "Li", "Li", "Li", "Li", "Li", "Li", "Li", "Li", "Li", "Li", "Li", "Li", "Li", "Li", "O", "O", "O", "O", "O", "O", "Li", "Li", "Li", "Li", "Li", "Li", "Li", "Li", "Li", "Li", "Li", "Li", "O", "O", "O", "O", "O", "O", "Li", "Li", "Li", "Li", "Li", "Li", "Li", "Li", "Li", "Li", "Li", "Li", "O", "O", "O", "O", "O", "O", "Li", "Li", "Li", "Li", "Li", "Li", "O", "O", "O", "O", "O", "O", "Li", "Li", "Li", "Li", "Li", "Li", "Au", "Au", "Au", "Au", "Au", "Au", "Au", "Au", "Au", "Au", "Au", "Au", "Au", "Au", "Au", "Au", "Au", "Au", "Au", "Au", "Au", "Au", "Au", "Au", "Au", "Au", "Au", "Au", "Au", "Au", "Au", "Au", "Au", "Au", "Au", "Au", "Au", "Au", "Au", "Au"], "positions_angstrom": [[1.613, 1.026, 5.5], [1.613, 5.588, 5.5], [1.613, 10.15, 5.5], [4.839, 1.026, 5.5], [4.839, 5.588, 5.5], [4.839, 10.15, 5.5], [1.613, 3.53, 5.501], [1.613, 8.092, 5.501], [1.613, 12.654, 5.501], [4.838, 3.53, 5.501], [4.838, 8.092, 5.501], [4.838, 12.654, 5.501], [0.001, 13.683, 5.582], [0.001, 4.559, 5.582], [0.001, 9.121, 5.582], [3.227, 13.683, 5.582], [3.227, 4.559, 5.582], [3.227, 9.121, 5.582], [6.45, 3.417, 7.095], [6.45, 7.979, 7.095], [6.45, 12.541, 7.095], [3.225, 3.417, 7.095], [3.225, 7.979, 7.095], [3.225, 12.541, 7.095], [1.613, 2.279, 7.055], [1.613, 6.841, 7.055], [1.613, 11.403, 7.055], [4.839, 2.279, 7.055], [4.839, 6.841, 7.055], [4.839, 11.403, 7.055], [0.0, 1.14, 7.096], [0.0, 5.702, 7.096], [0.0, 10.264, 7.096], [3.226, 1.14, 7.096], [3.226, 5.702, 7.096], [3.226, 10.264, 7.096], [1.613, 1.14, 8.714], [1.613, 5.702, 8.714], [1.613, 10.264, 8.714], [4.839, 1.14, 8.714], [4.839, 5.702, 8.714], [4.839, 10.264, 8.714], [1.613, 3.421, 8.714], [1.613, 7.983, 8.714], [1.613, 12.545, 8.714], [4.839, 3.421, 8.714], [4.839, 7.983, 8.714], [4.839, 12.545, 8.714], [0.0, 0.0, 8.714], [0.0, 4.562, 8.714], [0.0, 9.124, 8.714], [3.226, 0.0, 8.714], [3.226, 4.562, 8.714], [3.226, 9.124, 8.714], [-0.013, 3.418, 10.315], [0.003, 7.981, 10.334], [0.012, 12.544, 10.324], [3.213, 3.419, 10.323], [3.23, 7.983, 10.328], [3.234, 12.543, 10.324], [-0.009, 1.142, 10.328], [-0.002, 5.704, 10.33], [0.012, 10.266, 10.317], [3.214, 1.142, 10.32], [3.221, 5.702, 10.331], [3.239, 10.268, 10.325], [1.605, 2.286, 10.323], [1.616, 6.842, 10.325], [1.623, 11.399, 10.311], [4.832, 2.285, 10.302], [4.84, 6.845, 10.336], [4.851, 11.397, 10.318], [1.607, 1.121, 11.941], [1.602, 5.68, 11.947], [1.63, 10.266, 11.92], [4.785, 1.126, 11.914], [4.844, 5.688, 11.939], [4.891, 10.25, 11.936], [1.558, 3.431, 11.934], [1.633, 7.988, 11.935], [1.647, 12.569, 11.928], [4.829, 3.425, 11.913], [4.828, 8.007, 11.956], [4.865, 12.559, 11.922], [-0.0, 0.0, 11.963], [-0.019, 4.57, 11.992], [0.028, 9.11, 11.992], [3.23, -0.004, 11.964], [3.214, 4.565, 11.978], [3.238, 9.126, 11.99], [6.373, 3.326, 13.6], [6.47, 7.907, 13.569], [6.516, 12.49, 13.556], [3.183, 3.325, 13.482], [3.165, 7.944, 13.646], [3.317, 12.492, 13.582], [1.539, 2.266, 13.467], [1.622, 6.809, 13.481], [1.681, 11.445, 13.437], [4.77, 2.266, 13.407], [4.832, 6.865, 13.504], [4.921, 11.399, 13.45], [-0.101, 1.198, 13.502], [0.011, 5.752, 13.635], [0.088, 10.339, 13.588], [3.173, 1.201, 13.642], [3.254, 5.757, 13.57], [3.264, 10.377, 13.5], [7.181, 8.773, 16.032], [4.68, 7.306, 15.831], [8.412, 5.905, 15.899], [5.764, 11.409, 15.954], [9.701, 10.0, 16.094], [7.282, 15.526, 15.908], [4.605, 14.136, 15.942], [8.437, 12.783, 15.902], [5.907, 18.209, 16.05], [9.846, 16.923, 16.093], [9.14, 7.921, 17.94], [6.529, 6.64, 17.971], [3.943, 5.318, 17.951], [7.76, 10.795, 17.987], [5.225, 9.32, 17.979], [9.124, 14.808, 17.961], [6.539, 13.472, 17.92], [3.923, 12.12, 17.983], [7.855, 17.584, 17.985], [5.315, 16.14, 17.988], [7.18, 8.675, 19.991], [4.599, 7.307, 19.991], [8.47, 5.938, 19.991], [5.889, 11.412, 19.991], [9.76, 10.044, 19.991], [7.18, 15.518, 19.991], [4.599, 14.15, 19.991], [8.47, 12.781, 19.991], [5.889, 18.255, 19.991], [9.76, 16.887, 19.991], [9.115, 7.991, 22.041], [6.534, 6.622, 22.041], [3.954, 5.254, 22.041], [7.825, 10.728, 22.041], [5.244, 9.36, 22.041], [9.115, 14.834, 22.041], [6.534, 13.465, 22.041], [3.954, 12.097, 22.041], [7.825, 17.571, 22.041], [5.244, 16.202, 22.041]]}, "structure_relaxed_by_DFT": {"cell_angstrom": [[6.452, 0.0, 0.0], [0.0, 13.686, 0.0], [0.0, 0.0, 27.541]], "elements": ["Li", "Li", "Li", "Li", "Li", "Li", "Li", "Li", "Li", "Li", "Li", "Li", "O", "O", "O", "O", "O", "O", "Li", "Li", "Li", "Li", "Li", "Li", "O", "O", "O", "O", "O", "O", "Li", "Li", "Li", "Li", "Li", "Li", "Li", "Li", "Li", "Li", "Li", "Li", "Li", "Li", "Li", "Li", "Li", "Li", "O", "O", "O", "O", "O", "O", "Li", "Li", "Li", "Li", "Li", "Li", "Li", "Li", "Li", "Li", "Li", "Li", "O", "O", "O", "O", "O", "O", "Li", "Li", "Li", "Li", "Li", "Li", "Li", "Li", "Li", "Li", "Li", "Li", "O", "O", "O", "O", "O", "O", "Li", "Li", "Li", "Li", "Li", "Li", "O", "O", "O", "O", "O", "O", "Li", "Li", "Li", "Li", "Li", "Li", "Au", "Au", "Au", "Au", "Au", "Au", "Au", "Au", "Au", "Au", "Au", "Au", "Au", "Au", "Au", "Au", "Au", "Au", "Au", "Au", "Au", "Au", "Au", "Au", "Au", "Au", "Au", "Au", "Au", "Au", "Au", "Au", "Au", "Au", "Au", "Au", "Au", "Au", "Au", "Au"], "positions_angstrom": [[1.613, 1.026, 5.5], [1.613, 5.588, 5.5], [1.613, 10.15, 5.5], [4.839, 1.026, 5.5], [4.839, 5.588, 5.5], [4.839, 10.15, 5.5], [1.613, 3.53, 5.501], [1.613, 8.092, 5.501], [1.613, 12.654, 5.501], [4.838, 3.53, 5.501], [4.838, 8.092, 5.501], [4.838, 12.654, 5.501], [0.001, 13.683, 5.582], [0.001, 4.559, 5.582], [0.001, 9.121, 5.582], [3.227, 13.683, 5.582], [3.227, 4.559, 5.582], [3.227, 9.121, 5.582], [6.45, 3.417, 7.095], [6.45, 7.979, 7.095], [6.45, 12.541, 7.095], [3.225, 3.417, 7.095], [3.225, 7.979, 7.095], [3.225, 12.541, 7.095], [1.613, 2.279, 7.055], [1.613, 6.841, 7.055], [1.613, 11.403, 7.055], [4.839, 2.279, 7.055], [4.839, 6.841, 7.055], [4.839, 11.403, 7.055], [0.0, 1.14, 7.096], [0.0, 5.702, 7.096], [0.0, 10.264, 7.096], [3.226, 1.14, 7.096], [3.226, 5.702, 7.096], [3.226, 10.264, 7.096], [1.613, 1.14, 8.714], [1.613, 5.702, 8.714], [1.613, 10.264, 8.714], [4.839, 1.14, 8.714], [4.839, 5.702, 8.714], [4.839, 10.264, 8.714], [1.613, 3.421, 8.714], [1.613, 7.983, 8.714], [1.613, 12.545, 8.714], [4.839, 3.421, 8.714], [4.839, 7.983, 8.714], [4.839, 12.545, 8.714], [0.0, 0.0, 8.714], [0.0, 4.562, 8.714], [0.0, 9.124, 8.714], [3.226, 0.0, 8.714], [3.226, 4.562, 8.714], [3.226, 9.124, 8.714], [-0.016, 3.418, 10.315], [0.004, 7.981, 10.342], [0.016, 12.544, 10.322], [3.207, 3.42, 10.33], [3.232, 7.983, 10.33], [3.241, 12.542, 10.323], [-0.011, 1.142, 10.33], [0.0, 5.705, 10.331], [0.019, 10.265, 10.32], [3.209, 1.143, 10.314], [3.22, 5.703, 10.334], [3.247, 10.267, 10.333], [1.6, 2.285, 10.328], [1.614, 6.842, 10.334], [1.626, 11.4, 10.314], [4.826, 2.285, 10.303], [4.839, 6.846, 10.339], [4.855, 11.397, 10.324], [1.601, 1.118, 11.942], [1.601, 5.678, 11.956], [1.643, 10.268, 11.929], [4.768, 1.131, 11.904], [4.848, 5.693, 11.94], [4.909, 10.253, 11.952], [1.54, 3.426, 11.946], [1.638, 7.984, 11.947], [1.659, 12.566, 11.921], [4.821, 3.425, 11.917], [4.824, 8.008, 11.968], [4.88, 12.559, 11.924], [-0.0, 0.001, 11.959], [-0.027, 4.568, 12.001], [0.037, 9.111, 12.004], [3.23, -0.005, 11.967], [3.207, 4.562, 11.983], [3.242, 9.131, 12.005], [6.346, 3.331, 13.618], [6.468, 7.905, 13.574], [6.541, 12.503, 13.542], [3.17, 3.328, 13.486], [3.159, 7.95, 13.664], [3.342, 12.5, 13.572], [1.512, 2.255, 13.481], [1.627, 6.799, 13.5], [1.703, 11.461, 13.443], [4.748, 2.261, 13.405], [4.832, 6.868, 13.497], [4.95, 11.41, 13.464], [-0.127, 1.196, 13.479], [0.001, 5.752, 13.638], [0.123, 10.333, 13.603], [3.156, 1.2, 13.648], [3.273, 5.752, 13.559], [3.283, 10.379, 13.519], [7.166, 8.782, 16.01], [4.683, 7.299, 15.819], [8.388, 5.888, 15.849], [5.699, 11.418, 15.891], [9.69, 9.949, 16.072], [7.324, 15.518, 15.839], [4.592, 14.137, 15.902], [8.424, 12.773, 15.846], [5.893, 18.212, 16.028], [9.851, 16.934, 16.07], [9.12, 7.908, 17.879], [6.524, 6.639, 17.903], [3.933, 5.323, 17.882], [7.74, 10.81, 17.895], [5.217, 9.326, 17.912], [9.115, 14.8, 17.892], [6.534, 13.475, 17.828], [3.906, 12.12, 17.91], [7.848, 17.588, 17.906], [5.325, 16.126, 17.902], [7.175, 8.678, 19.845], [4.595, 7.309, 19.845], [8.466, 5.941, 19.845], [5.885, 11.415, 19.845], [9.756, 10.046, 19.845], [7.175, 15.521, 19.845], [4.595, 14.152, 19.845], [8.466, 12.784, 19.845], [5.885, 18.258, 19.845], [9.756, 16.889, 19.845], [9.111, 7.994, 21.895], [6.53, 6.625, 21.895], [3.95, 5.256, 21.895], [7.82, 10.731, 21.895], [5.24, 9.362, 21.895], [9.111, 14.836, 21.895], [6.53, 13.468, 21.895], [3.95, 12.099, 21.895], [7.82, 17.574, 21.895], [5.24, 16.205, 21.895]]}, "run_times": ["search of a film's placings with PET-MAD (148 atoms): 62 s on 16 vCPUs (Intel Xeon).", "r²SCAN+rVV10 relaxation of a slab, 5 runs (40 to 148 atoms): 66 to 183 s each on 16 vCPUs (AMD EPYC, Intel Xeon).", "r²SCAN+rVV10 levels of a slab (148 atoms): 82 s on 16 vCPUs (Intel Xeon)."]}